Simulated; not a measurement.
{"formula": "HfZr2Fe3", "space_group": "P4/mmm", "property": "magnetic moments under pressure", "method": {"name": "r²SCAN, from cells of slightly less and more volume with the shape and atoms relaxed, at 0 K", "program": "dft", "known_error": "In our tests of r²SCAN on three strongly magnetic metals, the net moment's fall with pressure was within 12% of the measured one in two of them, but three times too small in YFe₂, and in 29 crystals whose d ln m/d ln V was 1 or more, another meta-GGA found no magnetic order in half, and typically differed by a factor of two in the rest."}, "notes": ["The values leave out spin–orbit coupling.", "The remaining notes are on the crystal's structure and ground state.", "r²SCAN puts the magnetic metals Cr, Fe and Co too low in energy beside many of their compounds, so one that has been made can seem unstable, most of all where that element is among its competing phases.", "r²SCAN can give a metal moments that are too large, or that the real one lacks, and can choose the wrong order."], "structure": {"cell": {"a": 3.182, "c": 9.413}, "sites": [["Hf", "1a", 0, 0, 0], ["Zr", "2g", 0, 0, 0.3321], ["Fe", "1d", 0.5, 0.5, 0.5], ["Fe", "2h", 0.5, 0.5, 0.1645]], "relaxed_in": "r²SCAN", "starting_structure": "a calculated one from the Alexandria database"}, "values": {"log_moment_slope_with_log_volume": 3.96, "hydrostatic_bulk_modulus_GPa": 131}, "ground_state": {"method": "r²SCAN", "program": "dft", "energy_above_hull_meV_per_atom": 118, "magnetic_order": "antiferromagnetic"}, "notes_on_the_results": {"notes": ["With 2% less and more volume (steps of 0.02 in ln V), and the shape and atoms relaxed, in the same magnetic order, the pressure changes by +2.82 and −2.43 GPa, which is a bulk modulus of 131 GPa. Each 1% of volume changes a by 0.33% and c by 0.35%.", "The integral of the spin density's size, which is 0.84 μB per atom, changes by −7.28% when squeezed and by +8.58% when stretched, so d ln m/d ln V is 3.96."]}, "run_times": {"this_property": ["r²SCAN relaxation in a fixed cell, 5 runs (12 atoms, 484 k-points, spin-polarised): from 49 s to 60 s (both of those: 3 steps) on 16 vCPUs (AMD EPYC), summing to 4.5 min."]}}